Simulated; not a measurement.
{"formula": "Ba3Ce2O5F2", "space_group": "I4/mmm", "property": "band gap", "method": {"name": "HSE06, without phonons or spin–orbit coupling", "program": "dft", "known_error": "We have no test on such magnets, and in our tests on 44 magnetic insulators of 3d metals HSE06 missed the measured gap by 0.7 eV on average."}, "notes": ["Whether the gap is direct is judged in the zone of the magnetic cell, which is twice as large as the crystal's primitive cell and folds its bands.", "The remaining notes are on the crystal's structure and ground state.", "r²SCAN+U can choose the wrong magnetic order, or give one to a crystal that really has none."], "caution": "The crystal's structure or ground state is in some doubt; see the notes after the results.", "structure": {"cell": {"a": 4.562, "c": 23.204}, "sites": [["Ba", "2a", 0, 0, 0], ["Ba", "4e", 0, 0, 0.178], ["Ce", "4e", 0, 0, 0.4015], ["O", "2b", 0, 0, 0.5], ["O", "8g", 0, 0.5, 0.1131], ["F", "4e", 0, 0, 0.2896]], "relaxed_in": "r²SCAN+U (U = 1 eV on Ce)", "starting_structure": "a calculated one from the Alexandria database"}, "values": {"band_gap_eV": 1.49, "gap_type": "indirect, but nearly direct", "least_direct_gap_eV": 1.51, "sizes_of_the_largest_moments_within_atomic_spheres_μB": {"Ce": 0.91}}, "ground_state": {"method": "r²SCAN+U", "program": "dft", "energy_above_hull_meV_per_atom": 106, "band_gap_eV": 0.24, "magnetic_order": "antiferromagnetic", "kind_of_order_is_decided_in_this_method": false}, "notes_on_the_results": {"notes": ["The remaining notes are on the crystal's structure and ground state.", "The magnetic order is undecided, since the lowest states are too close to rank with confidence."]}, "run_times": {"this_property": ["HSE06 single point with band energies, 2 runs (24 atoms, 20 k-points, bands at 4 k-points, spin-polarised): 11 to 13 min each on 16 vCPUs (Intel Xeon)."]}}